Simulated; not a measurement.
{"formula": "LiAlSi2O6", "space_group": "C2/c", "property": "relaxed structure and ground state", "method": {"name": "SCAN", "program": "VASP 6.6.1", "in_general": "The crystal is relaxed with density functional theory in VASP, a plane-wave PAW code, using SCAN, a meta-GGA functional, with spin. DFT starts from a learned potential's guess (PET-MAD or PET-OMat) where that lies near the starting structure, and from the starting structure too where the guess goes far. A few collinear magnetic orders are tried wherever a moment survives, and the relaxation keeps the starting symmetry unless such an order lowers it. All this is at 0 K, for perfectly ordered crystals, without zero-point energy, spin–orbit coupling, a Hubbard U or long-range dispersion forces. VASP gives the energies, forces and stresses, and our own optimiser moves the atoms and the cell, with the stress corrected for the finite cutoff."}, "values": {"volume_Å3_per_atom": 9.68, "density_g_per_cm3": 3.19, "formation_energy_eV_per_atom": -3.062, "band_gap_eV": 6.47, "least_direct_gap_eV": 6.57, "magnetic_order": "none"}, "structure": {"cell": {"a": 9.476, "b": 8.366, "c": 5.209, "beta": 110.41}, "sites": [["Li", "4e", 0, 0.2273, 0.25], ["Al", "4e", 0, 0.5926, 0.25], ["Si", "8f", 0.2062, 0.0938, 0.7417], ["O", "8f", 0.1093, 0.4172, 0.1416], ["O", "8f", 0.1351, 0.2676, 0.7007], ["O", "8f", 0.1439, 0.0166, 0.4358]], "relaxed_in": "SCAN", "starting_structure": "a measured one from the Crystallography Open Database", "before_relaxation": {"space_group": "C2/c", "cell": {"a": 9.462, "b": 8.392, "c": 5.221, "beta": 110.18}, "sites": [["Li", "4e", 0, 0.2253, 0.25], ["Al", "4e", 0, 0.5933, 0.25], ["Si", "8f", 0.2059, 0.0935, 0.7441], ["O", "8f", 0.1097, 0.4177, 0.1406], ["O", "8f", 0.1353, 0.2671, 0.6995], ["O", "8f", 0.1434, 0.0133, 0.4417]]}}, "measured": ["Measured at 293 K: a = 9.462 Å, b = 8.392 Å, c = 5.221 Å and β = 110.18° (Acta Crystallographica B, 1999; COD 2003129). The relaxed volume is 0.5% smaller. In the measured cell, the relaxed fractional coordinates put every atom within 0.05 Å of its measured place."], "notes_on_the_results": {"notes": ["Relaxed LiAlSi₂O₆: space group C2/c, 20 atoms in the primitive cell, 9.68 Å³ per atom, 3.19 g/cm³", "Neighbours: Li has 6 O (2 at 2.08, 2 at 2.23 and 2 at 2.27 Å). Al has 6 O (2 at 1.82, 2 at 1.94 and 2 at 1.99 Å) [AlO₆ octahedron, angles 79 to 100°]. Si has 4 O at 1.59 to 1.64 Å [SiO₄ tetrahedron, angles 104 to 117°]. O1 has 1 Si at 1.64 Å, 2 Al at 1.94 and 1.99 Å and 1 Li at 2.08 Å. O2 has 1 Si at 1.59 Å, 1 Al at 1.82 Å (Si–O–Al 149°) and 1 Li at 2.27 Å. O3 has 2 Si at 1.62 and 1.63 Å (138° apart) and 1 Li at 2.23 Å. The shortest Li–Si distance is 2.85 Å, Li–Al 3.01 Å, Al–Al 3.03 Å, Si–Si 3.04 Å and Al–Si 3.10 Å.", "Formation energy: −3.062 eV per atom, from bcc Li (space group Im-3m), fcc Al (space group Fm-3m), Si (space group Fd-3m) and O₂ molecules.", "Magnetism: no moments survive from a start with parallel spins.", "Band gap (SCAN): 6.47 eV, indirect, from the zone-boundary point k = (1, 0, 0) to Γ. The least direct gap is 6.57 eV, at Γ. Here k is in the reciprocal axes of the conventional cell."]}, "run_times": {"this_calculation": ["VASP, SCAN single point (20 atoms, 30 k-points, spin-polarised, light settings): 4.4 min on 4 vCPUs (Intel Xeon).", "VASP, SCAN single point (20 atoms, 120 k-points): 1.8 min on 16 vCPUs (Intel Xeon).", "The learned potential PET-OMat, finite-difference Hessian to precondition DFT's relaxation (20 atoms): 9 s on 4 vCPUs (AMD EPYC).", "VASP, SCAN relaxation (20 atoms, 30 k-points, 3 steps): 3.1 min on 16 vCPUs (AMD EPYC).", "VASP, SCAN single point with band energies (20 atoms, 48 k-points, bands at 115 k-points): 7.6 min on 16 vCPUs (AMD EPYC).", "Together these used 3.6 vCPU-hours."]}}